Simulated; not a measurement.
{"material": "amorphous Ge₄₀Te₄₅Se₁₅", "nominal_atomic_percent": {"Ge": 40.0, "Se": 15.0, "Te": 45.0}, "how_its_cells_were_made": "A learned potential (a NEP) cooled 6 melts of about 100 atoms (starting temperature 1200 K) at 0.7 to 2.1 K/ps, under 0.3 GPa, and another, PET-MAD, annealed them. VASP, in r²SCAN+rVV10 without spin, then relaxed each glass's atoms and volume at 0 K. The melts were cooled under a load, which was chosen to bring six trial glasses near their measured densities. So fast a quench leaves more disorder than a real glass has, and the composition may really crystallise or unmix.", "cell": "Number 2 of 6. One cell's values scatter about the glass's.", "atoms_in_the_cell": {"Ge": 40, "Se": 15, "Te": 45}, "structure": {"method": "A learned potential's quench, last relaxed in r²SCAN+rVV10 by our DFT code.", "cubic_cell_side_angstrom": 14.646, "positions_angstrom": {"Ge": [[5.89, 9.89, 4.8], [6.0, 8.97, 12.93], [0.7, 6.73, 4.1], [8.98, 3.16, 3.4], [4.17, 8.92, 9.61], [7.97, 1.79, 10.42], [5.03, 1.29, 6.55], [9.55, 1.18, 13.73], [13.4, 9.46, 2.3], [10.13, 11.7, 4.34], [3.83, 6.56, 11.99], [3.41, 3.92, 9.07], [7.1, 5.53, 9.72], [8.22, 12.0, 0.52], [9.19, 9.55, 5.74], [2.43, 0.24, 8.91], [12.54, 0.77, 3.94], [6.14, 11.32, 1.74], [12.4, 8.51, 6.21], [0.84, 7.87, 14.11], [8.42, 13.59, 13.31], [1.72, 11.23, 8.29], [14.41, 14.18, 0.17], [14.07, 14.24, 11.21], [2.84, 7.33, 1.11], [14.31, 8.29, 10.47], [0.38, 5.9, 10.37], [1.38, 14.61, 6.68], [6.98, 6.33, 3.94], [7.68, 9.16, 9.2], [10.45, 13.94, 10.3], [5.73, 1.32, 13.98], [12.87, 7.74, 13.71], [10.95, 6.76, 11.14], [9.34, 1.04, 6.93], [1.1, 3.19, 0.95], [12.11, 4.81, 3.83], [1.01, 3.22, 4.93], [2.94, 9.58, 2.39], [2.74, 1.17, 0.66]], "Se": [[3.91, 10.63, 7.68], [12.17, 8.93, 11.58], [14.3, 2.81, 2.89], [10.53, 3.34, 5.19], [0.67, 12.39, 6.47], [6.09, 7.31, 8.35], [7.48, 9.69, 2.98], [13.67, 7.07, 2.37], [8.5, 14.29, 8.92], [9.68, 12.27, 11.79], [3.71, 2.3, 13.33], [10.7, 9.55, 7.64], [4.79, 0.25, 8.68], [12.02, 5.58, 12.92], [2.04, 13.72, 14.34]], "Te": [[7.7, 3.02, 13.89], [13.92, 1.95, 13.92], [14.64, 9.2, 8.08], [8.19, 6.78, 1.67], [1.48, 5.27, 12.64], [10.01, 4.66, 1.47], [10.5, 12.35, 1.75], [0.76, 10.41, 0.97], [10.77, 7.22, 4.31], [5.11, 0.54, 1.73], [5.96, 10.65, 10.75], [2.57, 5.34, 2.88], [10.68, 1.72, 11.39], [13.97, 1.53, 6.37], [8.4, 9.73, 13.87], [11.69, 6.19, 8.68], [13.37, 4.12, 9.44], [8.34, 6.84, 11.71], [1.6, 9.02, 4.83], [6.08, 14.02, 12.3], [12.75, 10.74, 4.53], [12.61, 13.2, 9.17], [11.09, 13.77, 5.82], [1.82, 12.84, 10.47], [4.81, 6.19, 14.51], [3.13, 0.56, 4.86], [7.16, 0.28, 5.46], [1.5, 9.37, 11.95], [11.46, 9.37, 0.59], [4.72, 3.88, 6.78], [14.1, 5.34, 5.93], [4.7, 7.55, 4.6], [8.66, 6.66, 6.0], [14.17, 13.54, 2.72], [2.31, 6.25, 8.63], [7.11, 10.83, 6.97], [4.6, 11.95, 3.8], [4.45, 10.57, 14.53], [1.58, 2.32, 10.22], [8.96, 0.69, 2.58], [13.08, 12.72, 13.16], [5.2, 4.25, 11.1], [11.27, 1.45, 1.07], [8.5, 3.66, 8.45], [6.48, 3.79, 3.89]]}}, "density": {"method": "The volume that VASP's r²SCAN+rVV10 gave after the learned potential's quench.", "known_error": "It was about 4% under the measured density in 32 chalcogenide glasses and films.", "g_per_cm3": 5.2}, "thermal_conductivity": {"method": "Calculated by the harmonic theory of Allen and Feldman, in r²SCAN+rVV10 without spin, by our plane-wave PAW DFT code. That relaxed the cell's atoms again at its volume, to 0.003 eV/Å, and found its force constants by perturbation theory, at 300 eV and Γ. They were interpolated to 4×4×4 wavevectors. The long-ranged forces of the Born charges are left out in this cell, where the filled and empty levels at that k-point, which may be a defect's, lie within 0.5 eV, and the levels there are smeared by 0.05 eV. A mode's diffusivity sums its couplings to the others by the heat flux, and we gave that sum's delta function a Gaussian's standard deviation of 0.32 meV, which is four spacings of the lower half of the modes. The modes have Bose–Einstein statistics, and the structure is frozen at every temperature. Anharmonicity, the long free paths of sound waves, any electrons' heat and a film's interfaces are left out.", "known_error": "It usually reads low, and it failed its check on changes. For about 35 chalcogenide glasses and films at room temperature, it gave a median of about 0.75 of the measured value, and 0.6 to 1.15 for eight in ten. Most bulk selenides read about 0.7, as did Ge₂Sb₂Te₅, the best-measured film, while one laboratory's films and two Te-rich glasses mostly read high. It followed the changes among bulk Ge–Ga–Se glasses, but among like tellurides it did worse than assuming none. Other temperatures are unchecked, and many such glasses soften or crystallise below 600 K.", "at_300_k_w_per_m_k": 0.146, "along_x_y_and_z_at_300_k_w_per_m_k": [0.163, 0.136, 0.139], "by_temperature_w_per_m_k": {"100 K": 0.136, "150 K": 0.142, "200 K": 0.144, "250 K": 0.146, "300 K": 0.146, "400 K": 0.147, "500 K": 0.147, "600 K": 0.147}}, "notes_on_the_results": {"remarks": ["1 of the 6 melts showed Bragg peaks at first, and ended amorphous only when cooled again, faster."]}, "run_times": ["r²SCAN+rVV10 relaxation, perturbation theory and Allen–Feldman sums in our DFT code (100 atoms): 1,038 s on 16 vCPUs (AMD EPYC)."]}